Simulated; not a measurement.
{"material": "amorphous SiO₂/largely crystalline HfO₂ with an oxide layer of 50% Rb and 50% Ta", "family": "dipole layers between amorphous silica and largely crystalline hafnia", "design": {"dopant": "Rb", "codopant": "Ta", "share": 50}, "added_cations_1e14_per_cm2": {"Rb": 3.63, "Ta": 3.63}, "method": "Learned potentials made this structure. NEP89 quenched the two films, and PET-MAD relaxed them, and then, with every mass set to 25 u, melted the middle of the stack at 5000 K, held it at 3200 K for 4.5 ps, cooled it to 1400 K in 9 ps and then to 100 K, and relaxed it. r²SCAN at 500 eV (PAW, Γ point, dipole correction) then relaxed it for up to 12 steps, towards 0.12 eV/Å. Atoms tagged 0 stayed where the potentials put them, and those tagged 2 moved as one body. The undoped stacks' and crystalline oxides' values were calculated beforehand in the DFT code, with the same PAW files. A threshold shift is the vacuum step of a blank, which is the same stack with a layer of HfO₂, less this stack's.", "check_against_measurements": "This method missed its check: for six elements, differences between mean shifts were 0.32 V off, where 0.25 was allowed and predicting no change gives 0.44. That supports a large change's direction, and not its size. The other quantities are unchecked. No measured shift was compared for Rb.", "limits": "There is no silicon channel, gate metal or fixed charge, and the layer was put at the interface by hand. The potentials have no explicit long-range electrostatics. PET-MAD's energies favour large dipoles more than r²SCAN's do, so it probably exaggerates differences between layers. The slab's free faces can set its gap. The melt's height is fixed by an assumed volume for each oxide, which the added thickness mostly repeats.", "note": "This is one small glass. Its step scatters from glass to glass by 0.6 to 1.2 V, depending on the layer, so only the mean of many is a prediction. A state's shares are as the DFT code divides it among the atoms, and another division would give other shares.", "zero_of_the_shifts": "The blank only adds HfO₂ to HfO₂, which should shift nothing, yet its vacuum step lies 0.26 ± 0.05 V from that of the stack with no layer, for an unknown cause. So the zero of these shifts is unsure by about that much, and those from the blank were mostly more negative than the measured ones.", "threshold_shift_of_all_cells_V": {"mean": -1.18, "standard_error": 0.084, "cells": 128, "mean_from_the_stack_with_no_layer": -0.916}, "r2SCAN": {"vacuum_step_hafnia_less_silica_eV": 0.333, "slab_gap_eV": 3.808, "highest_filled_state_shares": {"O": 0.95, "Si": 0.0, "Hf": 0.05, "Rb": 0.0, "Ta": 0.0}, "lowest_empty_state_shares": {"O": 0.71, "Si": 0.25, "Hf": 0.0, "Rb": 0.03, "Ta": 0.01}, "threshold_shift_V": -1.504, "largest_force_left_eV_per_angstrom": 0.999, "dopants": {"Rb": {"effective_coordination_number": 6.76, "oxygen_bond_angstrom": 3.038, "share_of_its_oxygens_on_Si": 0.29, "share_of_its_oxygens_on_Hf": 0.42}, "Ta": {"effective_coordination_number": 4.56, "oxygen_bond_angstrom": 1.908, "share_of_its_oxygens_on_Si": 0.0, "share_of_its_oxygens_on_Hf": 0.56}}, "Si_O_Si_bridges": 48, "oxygens_on_one_Si": 0, "O_O_bonds": 0}, "structure_from_the_learned_potentials": {"cell_angstrom": [10.5, 10.5, 30.0], "elements": "O O O O O Si Si O O O O O O O Si O O Si O O O Si Si Si Si O O Si O O O Si O Si O O O O O O O Si O O O Si O Si O O Si Si O O Si O Si O O Si Si O O O Si O Si O O Si O Si Hf Hf Hf Hf Hf O O O O Hf O O Hf O Hf Hf Hf O O O O Hf O Hf O O O O O O O O O O O O O O O Hf Hf O Hf O Hf O O O Hf O Hf O O O O Hf O Hf O Hf Hf Hf O O O O O O O O O Hf O O O Rb O Rb Ta O Ta Ta O O O Rb Rb O O Ta O O", "tags": "11101111001111100001111010001011000001101101100001000001001011000110000121212121212221212211122211122221221121121221221211112211111121221221221111111111111111111111", "positions_angstrom": [[2.879, 8.568, 12.807], [2.342, 7.502, 10.491], [2.179, 4.572, 10.209], [6.349, 4.383, 5.943], [7.079, 8.95, 9.548], [3.153, 7.227, 11.863], [1.875, 4.475, 11.788], [4.734, 7.176, 11.61], [3.03, 7.819, 6.295], [0.044, 4.913, 8.674], [10.366, 0.298, 10.131], [8.037, 3.472, 12.288], [8.619, 9.885, 11.835], [6.135, 5.054, 11.686], [2.428, 10.039, 12.192], [4.617, 9.996, 6.464], [5.6, 1.878, 5.949], [1.66, 4.864, 8.73], [2.139, 3.711, 7.698], [2.406, 5.89, 12.442], [8.892, 8.304, 15.359], [6.535, 3.504, 11.653], [2.457, 8.816, 9.553], [7.954, 4.515, 6.207], [6.163, 6.559, 11.147], [3.749, 8.804, 8.644], [10.024, 2.492, 7.629], [2.183, 3.877, 6.077], [6.515, 2.894, 10.145], [4.959, 3.397, 8.023], [0.819, 10.136, 12.532], [9.522, 3.206, 11.675], [3.728, 3.622, 5.647], [8.817, 10.15, 6.344], [9.662, 0.844, 5.612], [1.021, 2.878, 5.481], [1.15, 9.013, 8.642], [5.387, 2.656, 12.492], [6.298, 6.51, 9.52], [2.187, 6.271, 8.135], [0.261, 4.235, 12.053], [3.914, 2.17, 11.923], [5.723, 0.973, 8.422], [9.531, 8.346, 10.041], [2.603, 10.044, 10.591], [6.803, 7.678, 8.494], [1.872, 5.429, 5.668], [10.202, 9.527, 9.126], [5.679, 7.827, 7.325], [3.388, 0.779, 12.644], [5.149, 3.364, 6.395], [10.038, 2.383, 6.001], [9.385, 9.998, 7.845], [8.171, 4.303, 7.823], [5.798, 0.552, 6.84], [4.092, 2.069, 10.296], [9.48, 3.697, 8.571], [8.848, 3.365, 5.461], [9.91, 1.749, 12.275], [4.233, 8.568, 7.13], [8.119, 8.688, 10.803], [9.311, 3.156, 10.078], [7.244, 10.468, 6.46], [8.555, 5.945, 5.691], [9.135, 7.288, 6.41], [2.752, 3.234, 12.318], [5.3, 2.33, 9.208], [8.223, 7.359, 7.769], [0.26, 7.228, 6.588], [1.817, 6.752, 6.623], [8.934, 8.699, 5.609], [10.028, 0.248, 11.712], [0.907, 1.401, 24.103], [5.095, 4.859, 20.402], [3.502, 3.152, 23.018], [10.361, 8.338, 20.406], [8.75, 6.652, 22.994], [3.759, 3.091, 20.834], [2.385, 4.9, 22.722], [8.584, 3.337, 17.158], [7.63, 4.902, 22.71], [2.538, 3.011, 19.091], [4.872, 3.156, 24.491], [7.314, 10.146, 24.528], [6.166, 1.4, 24.114], [9.025, 10.058, 20.797], [3.502, 6.653, 23.015], [7.745, 3.122, 19.143], [8.748, 10.151, 22.994], [2.059, 3.149, 24.539], [3.123, 3.178, 17.096], [0.85, 4.36, 18.291], [3.749, 8.506, 18.857], [6.167, 4.901, 24.111], [10.117, 3.151, 24.47], [0.911, 4.899, 24.105], [1.289, 1.3, 18.795], [6.568, 8.532, 18.899], [1.055, 3.178, 20.58], [4.912, 1.408, 22.532], [4.912, 8.402, 22.531], [7.316, 6.652, 24.526], [2.057, 6.652, 24.531], [3.743, 10.115, 20.901], [7.631, 8.401, 22.707], [10.159, 1.405, 22.513], [6.584, 1.415, 18.75], [6.366, 6.894, 14.301], [10.16, 8.405, 22.515], [6.277, 3.117, 20.665], [3.774, 1.286, 18.952], [6.168, 8.399, 24.11], [7.563, 6.674, 19.131], [7.315, 3.153, 24.528], [0.911, 8.402, 24.102], [3.736, 6.776, 20.845], [3.5, 10.155, 23.014], [4.871, 10.155, 24.486], [6.209, 6.656, 20.615], [2.056, 10.152, 24.535], [2.471, 10.168, 19.296], [9.007, 6.637, 20.889], [5.207, 1.402, 20.394], [6.296, 10.217, 20.686], [10.118, 6.653, 24.469], [4.871, 6.653, 24.491], [1.054, 10.107, 20.722], [5.176, 8.477, 20.412], [7.029, 6.677, 17.125], [2.596, 6.808, 19.062], [3.51, 4.936, 19.103], [10.364, 4.857, 20.361], [8.748, 3.152, 22.995], [10.469, 1.399, 20.421], [2.384, 1.404, 22.72], [10.159, 4.9, 22.517], [9.05, 1.478, 19.095], [2.386, 8.405, 22.721], [4.91, 4.906, 22.532], [1.027, 6.553, 20.321], [10.115, 10.157, 24.468], [7.63, 1.401, 22.716], [9.062, 8.2, 18.892], [7.817, 10.226, 19.098], [0.933, 9.27, 16.021], [0.71, 4.271, 15.634], [8.996, 5.083, 18.865], [5.943, 3.594, 15.853], [8.729, 5.206, 15.246], [0.297, 7.241, 13.798], [9.826, 4.746, 16.956], [8.991, 3.276, 20.84], [7.74, 6.8, 15.438], [2.487, 4.7, 16.243], [8.924, 10.108, 17.322], [2.581, 6.399, 17.073], [7.449, 7.469, 11.648], [0.05, 1.423, 15.994], [4.27, 8.045, 15.732], [6.459, 4.808, 18.869], [3.596, 4.904, 14.875], [10.056, 8.63, 16.985], [10.091, 6.645, 16.992], [1.13, 8.569, 18.668]]}, "structure_after_r2SCAN": {"cell_angstrom": [10.5, 10.5, 30.0], "elements": "O O O O O Si Si O O O O O O O Si O O Si O O O Si Si Si Si O O Si O O O Si O Si O O O O O O O Si O O O Si O Si O O Si Si O O Si O Si O O Si Si O O O Si O Si O O Si O Si Hf Hf Hf Hf Hf O O O O Hf O O Hf O Hf Hf Hf O O O O Hf O Hf O O O O O O O O O O O O O O O Hf Hf O Hf O Hf O O O Hf O Hf O O O O Hf O Hf O Hf Hf Hf O O O O O O O O O Hf O O O Rb O Rb Ta O Ta Ta O O O Rb Rb O O Ta O O", "tags": "11101111001111100001111010001011000001101101100001000001001011000110000121212121212221212211122211122221221121121221221211112211111121221221221111111111111111111111", "positions_angstrom": [[2.871, 8.63, 12.824], [2.26, 7.549, 10.542], [2.152, 4.596, 10.221], [6.349, 4.383, 5.943], [7.046, 8.949, 9.534], [3.114, 7.267, 11.919], [1.849, 4.526, 11.817], [4.631, 7.234, 11.337], [3.03, 7.819, 6.295], [0.044, 4.913, 8.674], [10.338, 0.305, 10.114], [8.015, 3.563, 12.252], [8.592, 9.886, 11.822], [6.05, 5.083, 11.656], [2.413, 10.069, 12.179], [4.617, 9.996, 6.464], [5.6, 1.878, 5.949], [1.66, 4.864, 8.73], [2.139, 3.711, 7.698], [2.328, 5.943, 12.466], [7.021, 7.88, 14.842], [6.503, 3.544, 11.66], [2.454, 8.82, 9.575], [7.954, 4.515, 6.207], [6.07, 6.574, 11.075], [3.749, 8.804, 8.644], [10.024, 2.492, 7.629], [2.183, 3.877, 6.077], [6.494, 2.913, 10.151], [4.959, 3.397, 8.023], [0.804, 10.186, 12.496], [9.493, 3.226, 11.67], [3.728, 3.622, 5.647], [8.817, 10.15, 6.344], [9.662, 0.844, 5.612], [1.021, 2.878, 5.481], [1.15, 9.013, 8.642], [5.356, 2.675, 12.478], [6.339, 6.466, 9.468], [2.187, 6.271, 8.135], [0.237, 4.235, 12.048], [3.887, 2.197, 11.888], [5.723, 0.973, 8.422], [9.492, 8.355, 10.032], [2.612, 10.079, 10.575], [6.803, 7.678, 8.494], [1.872, 5.429, 5.668], [10.202, 9.527, 9.126], [5.679, 7.827, 7.325], [3.366, 0.825, 12.624], [5.149, 3.364, 6.395], [10.038, 2.383, 6.001], [9.385, 9.998, 7.845], [8.171, 4.303, 7.823], [5.798, 0.552, 6.84], [4.067, 2.08, 10.265], [9.48, 3.697, 8.571], [8.848, 3.365, 5.461], [9.815, 1.754, 12.26], [4.233, 8.568, 7.13], [8.079, 8.688, 10.806], [9.303, 3.148, 10.064], [7.244, 10.468, 6.46], [8.555, 5.945, 5.691], [9.135, 7.288, 6.41], [2.77, 3.291, 12.303], [5.297, 2.333, 9.214], [8.223, 7.359, 7.769], [0.26, 7.228, 6.588], [1.817, 6.752, 6.623], [8.934, 8.699, 5.609], [9.997, 0.262, 11.699], [-1.272, 0.958, 23.75], [2.926, 4.44, 19.971], [1.322, 2.708, 22.665], [8.203, 7.898, 20.089], [6.571, 6.208, 22.642], [1.604, 2.756, 20.443], [0.206, 4.457, 22.37], [6.571, 2.906, 16.842], [5.451, 4.459, 22.357], [0.351, 2.48, 18.8], [2.693, 2.712, 24.139], [5.135, 9.703, 24.175], [3.987, 0.957, 23.761], [6.842, 9.626, 20.451], [1.323, 6.21, 22.662], [5.615, 2.68, 18.766], [6.569, 9.708, 22.641], [-0.12, 2.706, 24.186], [0.75, 2.466, 16.803], [-1.254, 4.015, 18.074], [1.619, 8.063, 18.545], [3.988, 4.458, 23.759], [7.938, 2.708, 24.117], [-1.268, 4.456, 23.752], [-0.887, 0.829, 18.51], [4.41, 8.065, 18.539], [-1.118, 2.708, 20.273], [2.733, 0.964, 22.18], [2.733, 7.958, 22.178], [5.136, 6.208, 24.173], [-0.122, 6.209, 24.179], [1.591, 9.644, 20.577], [5.452, 7.958, 22.354], [7.98, 0.962, 22.16], [4.423, 1.002, 18.395], [4.466, 6.517, 13.895], [7.98, 7.962, 22.162], [4.114, 2.731, 20.267], [1.62, 0.806, 18.679], [3.989, 7.956, 23.757], [5.439, 6.248, 18.776], [5.136, 2.709, 24.175], [-1.268, 7.959, 23.75], [1.582, 6.208, 20.436], [1.321, 9.711, 22.662], [2.692, 9.711, 24.134], [4.056, 6.196, 20.243], [-0.123, 9.709, 24.183], [0.298, 9.698, 19.01], [6.801, 6.251, 20.504], [3.067, 0.978, 20.059], [4.141, 9.781, 20.295], [7.939, 6.209, 24.116], [2.692, 6.21, 24.138], [-1.119, 9.673, 20.435], [3.029, 8.026, 20.075], [5.116, 6.365, 16.666], [0.379, 6.423, 18.742], [1.395, 4.479, 18.382], [8.232, 4.404, 20.033], [6.569, 2.709, 22.642], [8.271, 0.937, 20.096], [0.204, 0.961, 22.367], [7.98, 4.457, 22.164], [6.886, 0.999, 18.717], [0.207, 7.962, 22.369], [2.73, 4.463, 22.179], [-1.142, 6.095, 20.063], [7.936, 9.714, 24.116], [5.451, 0.958, 22.364], [6.948, 7.863, 18.494], [5.643, 9.792, 18.737], [-1.207, 9.016, 15.972], [-1.178, 4.055, 15.487], [6.892, 4.689, 18.503], [4.118, 3.131, 15.36], [6.709, 4.677, 14.875], [-0.635, 6.826, 14.109], [7.776, 4.36, 16.649], [6.817, 2.819, 20.457], [5.877, 6.361, 14.992], [0.574, 4.295, 16.326], [6.573, 9.676, 16.837], [0.356, 6.186, 16.749], [7.349, 7.482, 11.635], [-1.783, 1.138, 15.771], [2.66, 7.6, 15.904], [4.339, 4.413, 18.445], [1.713, 4.52, 14.978], [7.796, 8.278, 16.59], [7.908, 6.26, 16.627], [-0.965, 8.077, 18.474]]}, "run_times": ["melt and quench of 2 cells with the learned potential PET-MAD, 64 runs (164 atoms): 2,657 to 6,683 s each on 4 vCPUs (AMD EPYC, Intel Xeon).", "r²SCAN relaxation, 128 runs (164 atoms): 102 to 1,099 s each on 16 vCPUs (AMD EPYC, Intel Xeon).", "HSE06 single point, 4 runs (164 atoms): 450 to 1,037 s each on 16 vCPUs (AMD EPYC, Intel Xeon)."]}